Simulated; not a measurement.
{"formula": "Rb2Bi2(SeO3)3F2", "space_group": "Cm", "property": "point defect", "of": {"defect": "F vacancy"}, "method": {"name": "DD-RSH-CAM supercell at one k-point, with the atoms held where r²SCAN left them after a search in PBEsol, and corrected for its size", "program": "VASP 6.6.1, with our DFT code for the band gap and the permittivities, and pydefect 0.10.1 for the correction", "known_error": "Seven anion vacancies' levels were 0.2 eV from measured ones on average."}, "notes": ["Charges from +1 to −3 were calculated, in a supercell of 54 atoms whose images lie 9.8 Å apart. There, at one mean-value k-point, away from Γ, VASP relaxed 13 defect structures with PBEsol, and then, with r²SCAN, the best at each charge that the defect held. A relaxation stops, often at its first step in the second functional, once it is predicted to gain under 4 meV more in the first or 8 meV in the second, and that gain is counted. One that runs out of steps may have up to 50 meV left. The size correction (after Kumagai and Oba) uses a static permittivity of 11 to 39 by axis.", "A charge more negative than −1 would be unusual for this defect, and isn't counted.", "In our tests on nine oxides of Zn, Cd or main-group metals, DD-RSH-CAM's gap was always wider than the measured one, by 0.7 eV on average. So this gap may be too wide, and levels may lie nearer one edge or both than is given.", "The remaining notes are on the crystal's structure and ground state.", "With spin–orbit coupling a gap in r²SCAN is usually too narrow, so it needn't be nearer the real one than the gap without."], "caution": "Some of these results are doubtful; see the notes after them.", "structure": {"cell": {"a": 13.189, "b": 5.971, "c": 7.719, "beta": 92.91}, "sites": [["Rb", "2a", 0, 0, 0], ["Rb", "2a", 0.4246, 0, 0.3419], ["Bi", "2a", 0.1151, 0, 0.5226], ["Bi", "2a", 0.7115, 0, 0.1821], ["Se", "2a", 0.3088, 0, 0.8973], ["Se", "2a", 0.6117, 0, 0.7498], ["Se", "2a", 0.8432, 0, 0.5623], ["O", "2a", 0.1878, 0, 0.8135], ["O", "2a", 0.5843, 0, 0.9635], ["O", "2a", 0.9415, 0, 0.4246], ["O", "4b", 0.0378, 0.2849, 0.6683], ["O", "4b", 0.2723, 0.2842, 0.4775], ["O", "4b", 0.3092, 0.2237, 0.0357], ["F", "4b", 0.0973, 0.2522, 0.2669]], "relaxed_in": "r²SCAN", "starting_structure": "a measured one from the Crystallography Open Database"}, "values": {"host_band_gap_eV": 5.94, "stable_charges": [1, -1], "further_charges_may_be_stable": true, "transition_levels": [{"charges": "+1/-1", "above_valence_band_eV": 3.8, "below_conduction_band_eV": 2.14}]}, "ground_state": {"method": "r²SCAN", "program": "our DFT code", "energy_above_hull_meV_per_atom": 0, "magnetic_order": "none"}, "notes_on_the_results": {"notes": ["VASP then ran DD-RSH-CAM on five of the defect's structures and on the perfect cell, with the atoms held. Those are the states that were stable in r²SCAN or might become so, and the hybrid hasn't tested any other charge. The valence-band top is the perfect cell's highest level, moved by r²SCAN's step from its k-point to the true top, and the gap of 5.9 eV is DD-RSH-CAM's by our DFT code. These values leave out spin–orbit coupling, which narrows the ground state's gap by 0.69 eV. DD-RSH-CAM's share of exact exchange falls from 100% at short range to 28% at long range, which is the inverse of the crystal's electronic permittivity, and is half way between at 0.4 Å.", "The study in r²SCAN has these doubts. At a charge of −3, but for the move of the conduction-band bottom to HSE06's, electrons are bound hardly more deeply than in the perfect crystal, if at all, and may lie on the host. So that charge isn't counted. Whether a charge more negative than −1 is stable isn't known, since that turns on an energy that this method can't give. The hybrid ran only on its structures, so a level beside a charge of −3 isn't settled here either.", "As the Fermi level rises through the gap, the defect's charge seems to go from +1 to −1, then −3. (+1/−1) lies 3.80 eV above the valence-band top and 2.14 eV below the conduction-band bottom. It takes more than one electron at once (negative U), and there the charge 0 lies 0.13 eV higher. (−1/−3) isn't settled, and came out 4.58 eV above the valence-band top and 1.36 eV below the conduction-band bottom. It takes more than one electron at once (negative U), and there the charge −2 lies 0.29 eV higher.", "Counting from the valence-band top, the study from r²SCAN's energies, in HSE06's gap of 4.5 eV, has (+1/−1) at 2.88 eV; (−1/−3) at 3.51 eV. That puts (+1/−1) 1.65 eV and (−1/−3) 1.02 eV below HSE06's conduction-band bottom. Not all of that study's levels are settled.", "At a charge of +1, its 2 nearest Bi (at first 2.23 to 2.48 Å away) move about 0.2 Å outwards. At a charge of −1, its 2 nearest Bi (at first 2.23 to 2.48 Å away) move by 0.3 to 0.5 Å inwards. At a charge of −3, its 2 nearest Bi (at first 2.23 to 2.48 Å away) move about 0.45 Å inwards.", "At a charge of −3, DD-RSH-CAM leaves a force of 2.1 eV/Å, net of any in the perfect cell, on an atom, so that state might gain up to some tenths of an eV by relaxing.", "At a charge of −3 the defect has more electrons than its kind usually holds. The extra electrons may be trapped on the host's atoms beside it, and no run shows whether they would be lower if trapped far away.", "The remaining notes are on the crystal's structure and ground state.", "Without spin–orbit coupling, a wide gap in r²SCAN of an oxide of Bi is typically within about 10% of the measured edge of absorption."]}, "run_times": {"this_property": ["Our DFT code, r²SCAN DFPT permittivity and Born charges with their ground state (18 atoms, 36 k-points, further k-points of its own for the field's response): 30 s on 16 vCPUs (AMD EPYC).", "Our DFT code, RPA@r²SCAN dielectric matrix at one q-point with its ground state (18 atoms, 3 k-points, 1,266 empty bands, 150 eV screening cutoff): 52 s on 16 vCPUs (Intel Xeon).", "Our DFT code, DD-RSH-CAM single point (18 atoms, 30 k-points): 76 s on 16 vCPUs (AMD EPYC).", "Our DFT code, DD-RSH-CAM's screened stand-in single point with band energies (18 atoms, 30 k-points, bands at 3 k-points): 1.7 min on 16 vCPUs (AMD EPYC).", "Our DFT code, r²SCAN single point (18 atoms, 36 k-points): 13 s on 4 vCPUs (AMD EPYC).", "Our DFT code, HSE06 single point with band energies (18 atoms, 30 k-points, bands at 3 k-points): 82 s on 16 vCPUs (AMD EPYC).", "Our DFT code, r²SCAN single point with band energies (18 atoms, 75 k-points, bands at 4 k-points): 53 s on 4 vCPUs (Intel Xeon).", "Our DFT code, r²SCAN DFPT Γ-point phonons, permittivity and Born charges with their ground state (18 atoms, 36 k-points, further k-points of its own for the field's response): 70 s on 16 vCPUs (AMD EPYC).", "pydefect, finite-size charge corrections, 18 runs: 2 to 4 s each on 4 vCPUs, summing to 48 s.", "Its runs, timed or not, include those on the perfect crystal, and the semilocal search for the defect's structures."]}}